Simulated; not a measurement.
{"formula": "Ti5ZnIn4", "space_group": "P4/mmm", "property": "a calculation that gave no result", "of": {"calculation": "the spins' linear response", "settings": {"transition": "Curie", "functional": "r2SCAN"}}, "method": {"name": "the spins' linear response, for the crystal as relaxed in r²SCAN", "program": "dft"}, "notes": ["The remaining notes are on the crystal's structure and ground state.", "r²SCAN can give a metal moments that are too large, or that the real one lacks, and can choose the wrong order."], "caution": "The crystal's structure or ground state is in some doubt; see the notes after the results.", "structure": {"cell": {"a": 2.958, "c": 20.969}, "sites": [["Ti", "1a", 0, 0, 0], ["Ti", "2g", 0, 0, 0.2049], ["Ti", "2g", 0, 0, 0.4131], ["Zn", "1d", 0.5, 0.5, 0.5], ["In", "2h", 0.5, 0.5, 0.1025], ["In", "2h", 0.5, 0.5, 0.308]], "relaxed_in": "r²SCAN", "starting_structure": "a calculated one from the Alexandria database"}, "ground_state": {"method": "r²SCAN", "program": "dft", "energy_above_hull_meV_per_atom": 15, "magnetic_order": "ferrimagnetic", "kind_of_order_is_decided_in_this_method": false}, "notes_on_the_results": {"notes": ["The calculation in r²SCAN gave no ordering temperature. The response couldn't be completed, as happens where a moment dies on the finer mesh or the state is unstable, so there are no values.", "The remaining notes are on the crystal's structure and ground state.", "The magnetic order is undecided, since the lowest states are too close to rank with confidence."]}, "run_times": {"this_calculation": ["r²SCAN single point (10 atoms, 98 k-points, spin-polarised, light settings): 14 s on 4 vCPUs (AMD EPYC).", "r²SCAN single point with exchange couplings, stopped by an error (10 atoms, 867 k-points, spin-polarised): 5.0 min on 16 vCPUs (AMD EPYC).", "Together these used 80 vCPU-minutes."]}}